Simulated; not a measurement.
{"formula": "Zr3Ru5B2", "space_group": "P4/mbm", "property": "optical response and colour of a metal", "method": {"name": "r²SCAN", "program": "dft", "known_error": "In our tests on 21 metals, its reflectance near 633 nm missed the measured one by 4 percentage points in the median, but by 19 to 28 in copper, TiN and AuAl₂, and in an earlier test by 38 in VN."}, "notes": ["The spectrum is that of independent particles, without local fields or spin–orbit coupling. The free electrons' damping isn't calculated, but taken as 0.1 eV. The transitions between bands are smeared by 0.1 eV, and their lifetimes, which would smooth peaks and dips, are left out.", "A reflectance is a flat surface's at normal incidence, and the colour is that of its mirror reflection in daylight. They and ε are means over polarisations. The film is free-standing and has that mean ε, and the sunlight is AM1.5G. The sphere is far smaller than the wavelength, and a value for a range is a mean over photon energy.", "The lowest plasmon is taken as the first energy at which ε₁ rises through zero with an ε₂ under 2, or under 5 if that zero is sharp. The strongest peak of energy loss can lie far higher. Over 8 eV ε₁ often grazes zero, so the plasmon can be many eV wide, and another zero could have counted. Its energy hasn't been tested against measurement."], "values": {"unscreened_plasma_energy_of_free_electrons_eV": 3.46, "least_unscreened_plasma_energy_over_polarisations_eV": 3.31, "polarisation_of_plasmon_and_onset": "along c", "lowest_plasmon_eV": 14.42, "interband_onset_eV": null, "reflectance_percent": {"450 nm": 56, "550 nm": 53, "633 nm": 50, "650 nm": 49}, "permittivity_at_633_nm": {"ε1": 17, "ε2": 21}, "interband_ε2": {"0.5 eV": 56, "0.75 eV": 36, "1 eV": 23, "1.25 eV": 17, "1.5 eV": 16, "2 eV": 22, "3 eV": 25, "5 eV": 15}, "colour_CIELAB": {"L*": 78, "a*": -2, "b*": -3, "C*": 3}, "sunlight_absorbed_by_an_opaque_piece_percent": 46, "daylight_through_a_10_nm_film_percent": 17, "width_of_hyperbolic_range_eV": 0.0, "absorption_of_a_small_sphere_in_water_um2_per_um3": {"400 to 700 nm": 7.4, "700 to 1350 nm": 5.0}, "mean_interband_ε2_from_800_to_2500_nm": 27}, "structure": {"cell": {"a": 9.499, "c": 3.128}, "sites": [["Zr", "2a", 0, 0, 0], ["Zr", "4g", 0.1748, 0.6748, 0], ["Ru", "2c", 0, 0.5, 0.5], ["Ru", "8j", 0.0728, 0.2211, 0.5], ["B", "4g", 0.3783, 0.8783, 0]], "relaxed_in": "r²SCAN", "starting_structure": "a calculated one from the Alexandria database"}, "ground_state": {"method": "r²SCAN", "program": "dft", "energy_above_hull_meV_per_atom": 0, "magnetic_order": "none"}, "notes_on_the_results": {"notes": ["The free electrons' plasma energy is 3.46 eV (3.3 across c and 3.7 along c). The plasmon is given for light polarised along c, where the crystal conducts best. That polarisation's ε₁ first rises through zero at 0.80 eV, but with an ε₂ of 19 that is too damped to count as a plasmon. The lowest zero that is sharp, or has little loss, is the plasmon at 14.42 eV.", "Up to 8 eV, the mean ε₂ of the transitions between bands has a local peak of 29 at 2.6 eV. For light polarised along c, the ε₂ of the transitions between bands is already over 1 at 0.3 eV, the lowest energy that is looked at, so no onset is given. A clear window, in which it stays under 1 just above the plasmon, is looked for only where the plasmon lies under 5 eV.", "At 633 nm, by axis, ε is 18 + 15i across c and 15 + 32i along c. Depending on the polarisation, it reflects 46% across c and 57% along c, a contrast of 11 points.", "Between 0.5 and 5 eV, a small sphere of it in water absorbs with its most prominent peak at 1.38 eV, where its cross-section for each volume is 7.6 μm² per μm³ and ε is 1.4 + 12i for the polarisation that absorbs most. By 5 eV that cross-section has risen further, to 35. The sphere's plasmon needs ε₁ near −3.5 and a small ε₂.", "From 4.03 eV to 4.81 eV, ε₁ is negative for one polarisation and positive for another, and that is the widest of several such stretches. But to count as hyperbolic it has to be larger in size than ε₂ in both, and no such range is 0.05 eV wide. Within that stretch it comes nearest at 4.34 eV, where ε is −2.1 + 16i across c and 1.7 + 13i along c."]}, "run_times": {"this_property": ["r²SCAN single point with independent-particle optics (20 atoms, 224 k-points, 112-point k-mesh for the optics, 291 bands, k·p interpolation between the k-points): 3.8 min on 4 vCPUs (Intel Xeon)."]}}